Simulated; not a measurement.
{"formula": "CaZrO3", "space_group": "Cmcm", "property": "band gap under pressure", "method": {"name": "r²SCAN, from cells of slightly less and more volume with the shape and atoms relaxed, at 0 K", "program": "dft", "known_error": "In our tests of r²SCAN on nine mostly stiff crystals without moments, the gap's dE/d ln V was on average 1.0 eV from the measured one and its dE/dP 7 meV per GPa, though a soft crystal's error per GPa can be many times that."}, "notes": ["The remaining notes are on the crystal's structure and ground state.", "The gap in r²SCAN is typically 20 to 30% too narrow, by our tests."], "values": {"gap_slope_with_pressure_meV_per_GPa": -12.2, "gap_slope_with_log_volume_eV": 1.78, "least_direct_gap_slope_with_log_volume_eV": 1.06, "hydrostatic_bulk_modulus_GPa": 146}, "measured": ["Measured on CaZrO3 (Pnma): bulk modulus 154 GPa (high-pressure diffraction).", "Measured on CaZrO3 (Pnma): bulk modulus 154 GPa."], "structure": {"cell": {"a": 3.175, "b": 10.395, "c": 7.657}, "sites": [["Ca", "4c", 0, 0.2601, 0.25], ["Zr", "4a", 0, 0, 0], ["O", "4c", 0, 0.9196, 0.25], ["O", "8f", 0, 0.372, 0.5605]], "relaxed_in": "r²SCAN", "starting_structure": "a calculated one from the Open Quantum Materials Database"}, "ground_state": {"method": "r²SCAN", "program": "dft", "energy_above_hull_meV_per_atom": 57, "band_gap_eV": 3.51, "magnetic_order": "none"}, "notes_on_the_results": {"notes": ["With 2% less and more volume (steps of 0.02 in ln V), and the shape and atoms relaxed, the pressure changes by +3.06 and −2.78 GPa, which is a bulk modulus of 146 GPa. Each 1% of volume changes a by 0.28%, b by 0.43% and c by 0.28%.", "The r²SCAN gap changes by −35 meV when squeezed and by +36 meV when stretched, so dE/d ln V is 1.78 eV and dE/dP is −12.2 meV per GPa.", "The least direct gap changes by −20 meV when squeezed and by +22 meV when stretched, so its dE/d ln V is 1.06 eV and its dE/dP is −7.3 meV per GPa.", "The remaining notes are on the crystal's structure and ground state.", "The crystal lies 57 meV per atom above another structure of this formula, a measured one (COD 1532747) in space group Pnma."]}, "run_times": {"this_property": ["r²SCAN relaxation in a fixed cell, 6 runs (10 atoms, 288 k-points): from 8 s (1 step) to 10 s (5 steps) on 16 vCPUs (Intel Xeon), summing to 52 s.", "r²SCAN single point with band energies, 3 runs (10 atoms): from 11 s (80 k-points, bands at 49 k-points) to 13 s (96 k-points, bands at 62 k-points) on 4 vCPUs (Intel Xeon), summing to 35 s.", "Together these used 16 vCPU-minutes."]}}